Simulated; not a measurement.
{"series": "The resistivity of Cr in place of an atom in conductors for wiring", "what_changes": "the conductor, and the site in a compound", "about": "These values are gathered from the members' own records, and the series may have further members that aren't given here. A pair of members is compared in the methods that have both. The methods disagree on it if two put it in opposite orders, each by more than any stated margin, and it's otherwise too close to tell if one is within that margin. Signs are counted likewise. A percentage is null where the mean size is within the margin. Agreement between methods doesn't show that they're right.", "quantities": [{"quantity": "the added resistivity in the dilute limit, in µΩ·cm per at.%, as a mean over directions", "methods_and_checks": ["The cold residual resistivity of a lone relaxed defect, by plane-wave PAW DFT, with no spin–orbit coupling. This method passed its lab check on elemental metals. The main method differed from the measured residual resistivities of 67 solutes and vacancies, in 12 elemental metals, by 30% on average, where our limit for passing is 35%. The 6 vacancies were off by a factor of 1.6 on average (5 too high), and the 12 solutes in cobalt by a factor of 1.6 on average (11 too low). The worst was a magnetic solute, too low by a factor of 4.9 in r²SCAN, but within a quarter in three other functionals. The main method differed from 6 less certain values, among them Ru's only two, by a factor of 2.3 on average. We found no measurement for Rh, Ir or a compound."], "members": [{"member": "Cu: Cr on the Cu site", "note": "The functionals differ widely here. A magnetic defect's scattering depends on how near each puts its spin-split levels to the Fermi level, so the first one's value is no surer than the others'.", "r²SCAN": 3.09, "PBEsol": 4.74, "RPBE": 3.47}, {"member": "Al3Sc: Cr on the Al site", "note": "The functionals differ widely here. A magnetic defect's scattering depends on how near each puts its spin-split levels to the Fermi level, so the first one's value is no surer than the others'.", "r²SCAN": 12.0, "PBEsol": 17.8, "RPBE": 14.0}, {"member": "Al3Sc: Cr on the Sc site", "r²SCAN": 13.8, "PBEsol": 14.0, "RPBE": 13.8}, {"member": "CoSi2: Cr on the Co site", "note": "Its final runs have a smearing of 0.03 eV, in place of our usual 0.1, unless this note says otherwise. In r²SCAN it's only metastable, since the same atoms are 0.84 eV lower as a pair: Cr in a hole 2.6 Å from a vacancy on the Co site. It has a moment only in r²SCAN, PBEsol and RPBE, and r²SCAN tends to overstate metals' moments.", "r²SCAN": 11.0, "PBEsol": 11.3, "RPBE": 10.6}, {"member": "CoSi2: Cr on the Si site", "note": "Its final runs have a smearing of 0.03 eV, in place of our usual 0.1, unless this note says otherwise.", "r²SCAN": 13.8, "PBEsol": 13.9, "RPBE": 13.8, "LAK": 13.8}, {"member": "CuAl2: Cr on the Al site", "note": "The functionals differ widely here. A magnetic defect's scattering depends on how near each puts its spin-split levels to the Fermi level, so the first one's value is no surer than the others'.", "r²SCAN": 7.89, "PBEsol": 8.98, "RPBE": 7.5}, {"member": "CuAl2: Cr on the Cu site", "note": "It has a moment only in r²SCAN, PBEsol and RPBE, and r²SCAN tends to overstate metals' moments.", "r²SCAN": 8.38, "PBEsol": 12.5, "RPBE": 9.11}, {"member": "Ir: Cr on the Ir site", "note": "Spin–orbit coupling, which these values lack, raises the small cell's by 25%. It has a moment only in r²SCAN and RPBE, and r²SCAN tends to overstate metals' moments.", "r²SCAN": 1.59, "PBEsol": 1.26, "RPBE": 1.39}, {"member": "Mo: Cr on the Mo site", "r²SCAN": 0.174, "PBEsol": 0.146, "RPBE": 0.144, "LAK": 0.196}, {"member": "NiAl: Cr on the Al site", "r²SCAN": 6.08, "PBEsol": 6.65, "RPBE": 6.03}, {"member": "NiAl: Cr on the Ni site", "note": "The functionals differ widely here. A magnetic defect's scattering depends on how near each puts its spin-split levels to the Fermi level, so the first one's value is no surer than the others'.", "r²SCAN": 7.74, "PBEsol": 12.8, "RPBE": 10.1}, {"member": "NiSi: Cr on the Ni site", "note": "It has a moment only in r²SCAN and RPBE, and r²SCAN tends to overstate metals' moments.", "r²SCAN": 21.9, "PBEsol": 27.1, "RPBE": 26.1}, {"member": "NiSi: Cr on the Si site", "r²SCAN": 15.4, "PBEsol": 17.8, "RPBE": 16.3}, {"member": "Rh: Cr on the Rh site", "note": "It has a moment only in r²SCAN and RPBE, and r²SCAN tends to overstate metals' moments.", "r²SCAN": 1.46, "PBEsol": 1.48, "RPBE": 1.41}, {"member": "Ru: Cr on the Ru site", "note": "It has a moment only in r²SCAN, and r²SCAN tends to overstate metals' moments.", "r²SCAN": 1.9, "PBEsol": 0.913, "RPBE": 0.961}, {"member": "RuAl: Cr on the Al site", "note": "It has a moment only in RPBE. In r²SCAN the large cell's run didn't converge, or left the magnetic state that it began in.", "r²SCAN": 5.26, "PBEsol": 5.01, "RPBE": 5.0}, {"member": "RuAl: Cr on the Ru site", "r²SCAN": 4.63, "PBEsol": 3.79, "RPBE": 4.23}, {"member": "Ta: Cr on the Ta site", "note": "It has a moment only in r²SCAN, and r²SCAN tends to overstate metals' moments.", "r²SCAN": 1.9, "PBEsol": 0.491, "RPBE": 0.509}, {"member": "TiSi2: Cr on the Si site", "note": "It has a moment only in r²SCAN and RPBE, and r²SCAN tends to overstate metals' moments.", "r²SCAN": 28.2, "PBEsol": 31.7, "RPBE": 31.8}, {"member": "TiSi2: Cr on the Ti site", "r²SCAN": 9.23, "PBEsol": 8.97, "RPBE": 9.27, "LAK": 9.28}, {"member": "Al: Cr on the Al site", "note": "It has a moment only in r²SCAN, PBEsol and RPBE, and r²SCAN tends to overstate metals' moments.", "r²SCAN": 4.11, "PBEsol": 5.59, "RPBE": 4.57}, {"member": "Co: Cr on the Co site"}, {"member": "Nb: Cr on the Nb site", "note": "It has a moment only in r²SCAN and RPBE, and r²SCAN tends to overstate metals' moments.", "r²SCAN": 2.06, "PBEsol": 0.443, "RPBE": 1.27}, {"member": "W: Cr on the W site", "note": "Spin–orbit coupling, which these values lack, raises the small cell's by 54%.", "r²SCAN": 0.346, "PBEsol": 0.3, "RPBE": 0.309, "LAK": 0.508}, {"member": "Ag: Cr on the Ag site", "note": "The functionals differ widely here. A magnetic defect's scattering depends on how near each puts its spin-split levels to the Fermi level, so the first one's value is no surer than the others'.", "r²SCAN": 1.43, "PBEsol": 2.06, "RPBE": 1.53}, {"member": "Au: Cr on the Au site", "note": "The functionals differ widely here. A magnetic defect's scattering depends on how near each puts its spin-split levels to the Fermi level, so the first one's value is no surer than the others'.", "r²SCAN": 1.93, "PBEsol": 2.7, "RPBE": 2.13}, {"member": "Ni: Cr on the Ni site"}, {"member": "Pd: Cr on the Pd site"}, {"member": "Pt: Cr on the Pt site"}, {"member": "V: Cr on the V site"}]}]}